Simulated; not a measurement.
{"formula": "CsTi3Bi5", "space_group": "P6/mmm", "property": "the elastic constants, and the bulk, shear and Young's moduli", "method": {"name": "small strains, starting from the crystal as relaxed in rVV10", "program": "VASP 6.6.1", "run_in": "rVV10", "as_run": ["VASP strained the relaxed crystal, in rVV10."], "by_quantity": ["bulk modulus: rVV10, Hill's mean"], "in_general": "The cell is strained slightly along each independent direction, its atoms are relaxed, and the elastic constants are read from the stresses, in the ground state's own method and magnetic order. The moduli are Hill's means for a dense polycrystal at 0 K. They say how a perfect crystal gives at first, and nothing of when it yields or breaks. Our DFT code, VASP or ABINIT gives the forces and stresses, and our own scripts fit the constants to them. Outside our DFT code they also relax the atoms, and they correct VASP's stress for its cutoff."}, "notes": ["VASP strained the relaxed crystal, in rVV10."], "caution": "Some of these results are doubtful; see the notes after them.", "values": {"bulk_modulus_in_GPa": 31, "shear_modulus_in_GPa": 16, "Young's_modulus_in_GPa": 41}, "structure": {"cell": {"a": 5.866, "c": 9.421}, "sites": [["Cs", "1a", 0, 0, 0], ["Ti", "3g", 0.5, 0, 0.5], ["Bi", "1b", 0, 0, 0.5], ["Bi", "4h", "1/3", "2/3", 0.2375]], "relaxed_in": "rVV10", "starting_structure": "a calculated one from the Open Quantum Materials Database"}, "notes_on_the_results": {"notes": ["Elastic constants in GPa (atoms relaxed under strains of about 2%, x along a and y in the plane of a and b): C₁₁ = 82.0, C₁₂ = 35.7, C₁₃ = 16.0, C₃₃ = 27.3, C₄₄ = 11.9.", "A polycrystal, by Hill's mean: bulk modulus 30.6 GPa, shear modulus 16.3 GPa, Young's modulus 41.4 GPa, Poisson's ratio 0.27. The crystal is so anisotropic that the mean is only a rough guide, since Reuss's and Voigt's bounds put the bulk modulus between 24.9 and 36.3 GPa."]}, "run_times": {"this_calculation": ["The learned potential PET-OMat, finite-difference Hessian to precondition DFT's relaxation, 4 runs (9 atoms): 6 to 7 s each on 4 vCPUs (Intel Xeon), summing to 27 s.", "VASP, rVV10 relaxation in a fixed cell for the elastic constants, 4 runs (9 atoms, 600 k-points): from 9.0 min (2 steps) to 40 min (4 steps) on 16 vCPUs, summing to 94 min.", "Together these used 25 vCPU-hours."]}}